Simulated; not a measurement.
{"title": "InCH₃(g) + H* → InH(CH₃)*, at a surface P atom on H-covered In₀.₅Ga₀.₅P(001)-2×2", "sort": "insertion in a surface bond", "process": "epitaxy on In₀.₅Ga₀.₅P from the vapour, or its doping, pretreatment or contamination", "equation": "InCH₃(g) + H* → InH(CH₃)*", "surface": "H-covered In₀.₅Ga₀.₅P(001)-2×2: rows of P dimers. One atom of each dimer bears H. The site is a surface P atom. In the equation, * marks a group on the surface.", "molecules": ["monomethylindium"], "series": [{"series": "insertion in a surface bond, as the crystal changes (reaction: InCH₃(g) + H* → InH(CH₃)*; face: (001)-2×2; cover of the other sites: H; at a surface P atom)", "what_changes": "the crystal", "here": "In₀.₅Ga₀.₅P"}, {"series": "insertion in a surface bond, as the reaction changes (crystal: In₀.₅Ga₀.₅P; face: (001)-2×2; cover of the other sites: H; at a surface P atom)", "what_changes": "the reaction", "here": "InCH₃(g) + H* → InH(CH₃)*"}], "method": {"slab": "The slab has 7 atomic layers, and was built at the weighted mean of the r²SCAN+rVV10 lattice constants of GaP and InP. Its atoms are in one fixed random arrangement, apart from the site's, and other arrangements would give other values. Its lowest two layers are held, as is the underside's ending of H on three dangling bonds in four. The top's reconstruction and cover were chosen, and weren't tested against others. For this record DFT relaxed all but the 28 held atoms of the slab's 72 (Ga₁₂In₁₂P₃₂H₁₆), in a periodic cell of 11.32 by 11.32 Å at 90° (1.28 nm²) that is 27.5 Å high.", "dft": "Plane-wave PAW DFT in our DFT code, with a cutoff of 510 eV (around which the plane waves fade out), a 2×2 mesh of k-points shifted from Γ by 0.5 and 0.5 of a step, Gaussian smearing of 0.02 eV and a dipole correction. Each gas is one molecule in a box, at the same cutoff. Structures were converged on r²SCAN+rVV10's own forces, to 0.03 eV/Å unless a doubt says otherwise, by our optimiser, in which a learned potential only chooses the next point. Each energy is then a single point with a search for lower electronic states, magnetic ones included. The values in HSE06-D3(BJ), rev-vdW-DF2, RPBE and ωB97M-V are such single points on r²SCAN+rVV10's structures, and not those methods' own minima or saddles. RPBE has no dispersion term, so can put a state that dispersion binds, as it does a large adsorbed molecule, far too high.", "search": "Paths were searched with the potential PET-MAD (PET-MAD-S 1.6, learned from r²SCAN without spin), with D3(BJ) added. From 1 choice of reacting atoms it relaxed 112 poses with the bonds half made, tried to climb from 16 of them to saddles, and drove the bonds from 10 other starts, and found 11 paths, repeats included. 3 of the lowest paths were then tried in DFT. The record gives one that runs downhill from the gas if there is one, and otherwise the lowest, preferring those without side reactions. Each saddle has a negative curvature in DFT, and was followed down on both sides. A lower path, or another reaction altogether, may exist. Any barrier between the gas and the path's start wasn't searched for in DFT. For the product, DFT also began from a like step's form, with this step's elements put in and relaxed on a learned potential.", "zero_point_terms": "They are harmonic, from the vibrations of 10 atoms at and around the reacting bonds, with all the others held. Each is for r²SCAN+rVV10's own states, and needn't suit a method whose value is between others.", "warnings": "The optimiser's points go through the program's interface for dynamics, which can warn of a trajectory's energy whenever the search jumps to an unrelated structure. A real change of electronic state at a given structure shows against its single point, and is then listed as a doubt."}, "known_errors": ["This sort of step hasn't been checked against measurements. Where 17 of our saddles' energies from the gas were set against experiments, mostly for small molecules on silicon and metals, r²SCAN+rVV10 was off by 0.38 eV on average (70% of their mean size), and too low in 16. On the same structures the error was 0.30 eV (55%) in rev-vdW-DF2, 0.28 eV (51%) in RPBE.", "In 94 random steps of this kind, a second search with two to four times the tries found a path more than 0.1 eV lower, or one with no barrier, in 6, where barriers averaged 1.0 eV. Six slower ones hadn't ended, and neither search can find a mechanism that wasn't among its routes.", "On our structures, mostly of non-metals, VASP's single points repeated 133 of r²SCAN+rVV10's barriers to 0.008 eV on average (1% of their mean size), and 159 reaction energies to 0.012 eV (1%). A finer k-mesh moved such values by under 0.01 eV on average (under 1%), and by 0.17 eV at most.", "Energies are electronic ones, extrapolated to no smearing, with no zero-point, thermal or entropy terms and no spin–orbit coupling. They hold for this slab and coverage, and the slab's size wasn't varied for this case."], "reacting_bonds": {"site_and_mechanism": "the In atom enters the P–H bond", "bonds_to_form": ["In73–P4", "In73–H71"], "bonds_to_break": ["P4–H71"]}, "outcome": "One saddle was found on the path.", "values": [{"quantity": "barrier", "definition": "The energy of the saddle less that of the adsorbed complex. The path itself starts 0.05 eV above the latter, and no barrier between those two was calculated.", "eV": {"r²SCAN+rVV10": 0.73, "HSE06-D3(BJ)": 0.89, "rev-vdW-DF2": 0.72, "RPBE": 0.64, "ωB97M-V": 1.1}, "agreement": "The slab's 4 methods with dispersion span 0.38 eV, or 52% of r²SCAN+rVV10's value.", "zero_point_term_to_add_eV": {"r²SCAN+rVV10": -0.08}}, {"quantity": "saddle's energy from the gas", "definition": "The energy of the saddle less that of the reactants apart. It's negative where the saddle lies below the gas's level.", "eV": {"r²SCAN+rVV10": -0.16, "HSE06-D3(BJ)": -0.12, "rev-vdW-DF2": -0.02, "RPBE": 0.48, "ωB97M-V": 0.38}, "agreement": "The slab's 4 methods with dispersion disagree on the sign, and span 0.54 eV, or 338% of r²SCAN+rVV10's value. RPBE, without dispersion, has the opposite sign to r²SCAN+rVV10.", "zero_point_term_to_add_eV": {"r²SCAN+rVV10": -0.04}}, {"quantity": "reverse barrier", "definition": "The energy of the saddle less that of the path's end.", "eV": {"r²SCAN+rVV10": 1.15, "HSE06-D3(BJ)": 1.24, "rev-vdW-DF2": 0.96, "RPBE": 0.97, "ωB97M-V": 1.55}, "agreement": "The slab's 4 methods with dispersion span 0.59 eV, or 51% of r²SCAN+rVV10's value.", "zero_point_term_to_add_eV": {"r²SCAN+rVV10": -0.06}}, {"quantity": "adsorption energy", "definition": "The energy of the adsorbed complex less that of the reactants apart. It's negative where the gas binds, before it reacts. Only places near the reacting sites were searched.", "eV": {"r²SCAN+rVV10": -0.89, "HSE06-D3(BJ)": -1.01, "rev-vdW-DF2": -0.74, "RPBE": -0.16, "ωB97M-V": -0.72}, "agreement": "The slab's 4 methods with dispersion agree on the sign, and span 0.29 eV, or 33% of r²SCAN+rVV10's value. RPBE, without dispersion, has the same sign as r²SCAN+rVV10.", "zero_point_term_to_add_eV": {"r²SCAN+rVV10": 0.04}}, {"quantity": "reaction energy", "definition": "The energy of the path's end less that of the reactants apart. It's negative where the step releases energy. The product is the minimum in which this path ends, and may not be the lowest.", "eV": {"r²SCAN+rVV10": -1.31, "HSE06-D3(BJ)": -1.36, "rev-vdW-DF2": -0.97, "RPBE": -0.49, "ωB97M-V": -1.18}, "agreement": "The slab's 4 methods with dispersion agree on the sign, and span 0.39 eV, or 30% of r²SCAN+rVV10's value. RPBE, without dispersion, has the same sign as r²SCAN+rVV10.", "zero_point_term_to_add_eV": {"r²SCAN+rVV10": 0.02}}, {"quantity": "reaction energy to the lowest product found", "definition": "The same equation's energy, to the lowest product found, which DFT relaxed from a form that this or a like step had reached. This case's series take this value. In it P4 is bonded to P5, Ga12, In14 and In73; H71 is bonded to In73; In73 is bonded to H71, C74, P4 and P1.", "eV": {"r²SCAN+rVV10": -1.48, "HSE06-D3(BJ)": -1.52, "rev-vdW-DF2": -1.14, "RPBE": -0.56, "ωB97M-V": -1.31}, "agreement": "The slab's 4 methods with dispersion agree on the sign, and span 0.38 eV, or 26% of r²SCAN+rVV10's value. RPBE, without dispersion, has the same sign as r²SCAN+rVV10."}], "rate_constants": {"about": "log₁₀ of rates in s⁻¹ over one saddle at one site, by harmonic transition-state theory. Each takes its method's energies, and r²SCAN+rVV10's quantum vibrations of the atoms that the zero-point terms cover, with those under 50 cm⁻¹ raised to that. The spread is that of the methods with dispersion. It isn't the whole error, since tunnelling, other paths, anharmonic motion and the other atoms' entropy are left out. None is given where a barrier is too low for the theory, or from a molecule that the method binds by under 3kT. They haven't been checked against measurements, and aren't rates of growth or etching.", "tables": [{"of": "From the gas over the saddle. It's for a free site and an ideal gas at 1 Torr, and holds while adsorbed molecules mostly desorb again. None is given where they would mostly fill the site.", "rates": [{"celsius": 400, "log10_per_second": {"r²SCAN+rVV10": 3.3, "HSE06-D3(BJ)": 3.0, "rev-vdW-DF2": 2.2, "RPBE": -1.5, "ωB97M-V": -0.7}, "spread_in_decades": 4.0}, {"celsius": 550, "log10_per_second": {"r²SCAN+rVV10": 3.2, "HSE06-D3(BJ)": 2.9, "rev-vdW-DF2": 2.3, "RPBE": -0.8, "ωB97M-V": -0.1}, "spread_in_decades": 3.3}, {"celsius": 700, "log10_per_second": {"r²SCAN+rVV10": 3.1, "HSE06-D3(BJ)": 2.9, "rev-vdW-DF2": 2.4, "RPBE": -0.2, "ωB97M-V": 0.3}, "spread_in_decades": 2.8}]}, {"of": "From the adsorbed complex over the saddle. The molecule can desorb instead, so this doesn't rank gases by how readily they react.", "rates": [{"celsius": 400, "log10_per_second": {"r²SCAN+rVV10": 7.5, "HSE06-D3(BJ)": 6.2, "rev-vdW-DF2": 7.5, "RPBE": null, "ωB97M-V": 4.7}, "spread_in_decades": 2.8}, {"celsius": 550, "log10_per_second": {"r²SCAN+rVV10": 8.4, "HSE06-D3(BJ)": 7.4, "rev-vdW-DF2": 8.4, "RPBE": null, "ωB97M-V": 6.1}, "spread_in_decades": 2.3}, {"celsius": 700, "log10_per_second": {"r²SCAN+rVV10": 9.0, "HSE06-D3(BJ)": 8.1, "rev-vdW-DF2": 9.0, "RPBE": null, "ωB97M-V": 7.1}, "spread_in_decades": 1.9}]}, {"of": "Backwards from the path's end over the saddle.", "rates": [{"celsius": 400, "log10_per_second": {"r²SCAN+rVV10": 4.3, "HSE06-D3(BJ)": 3.6, "rev-vdW-DF2": 5.7, "RPBE": 5.6, "ωB97M-V": 1.2}, "spread_in_decades": 4.5}, {"celsius": 550, "log10_per_second": {"r²SCAN+rVV10": 5.8, "HSE06-D3(BJ)": 5.2, "rev-vdW-DF2": 7.0, "RPBE": 6.9, "ωB97M-V": 3.3}, "spread_in_decades": 3.7}, {"celsius": 700, "log10_per_second": {"r²SCAN+rVV10": 6.8, "HSE06-D3(BJ)": 6.4, "rev-vdW-DF2": 7.8, "RPBE": 7.8, "ωB97M-V": 4.7}, "spread_in_decades": 3.1}]}]}, "notes": ["Where two minima follow each other on the path, the saddle between them wasn't located. They can differ in conformation or in bonding."], "states": {"about": "All of these are r²SCAN+rVV10's, unless a key names another method. An atom's number is its place in the cell, and a bonded neighbour is any atom within about 1.3 times the sum of the covalent radii, which at a saddle can be a mere contact. Energies count from the surface before the step, with any arriving gas far away. An imaginary wavenumber is from DFT's curvature along a direction that the optimiser's model gave, so its size is a lower limit. Stiff vibrations are the harmonic ones above 1300 cm⁻¹, of the atoms around the reacting bonds alone. Bader's charges are left out where their basins were doubtful, and on a slab with covalent bonds between like atoms, where their signs can mislead. Löwdin's are on another scale, and are too positive by the electrons that their orbitals miss, as their mean shows. A slab's gap and edges are those of the whole thin slab at its k-points, surface states and underside included, so they aren't the material's own. Those points omit Γ, so they can overstate even the slab's gap, and serve only to compare states. Where a molecule has no bound empty level, its LUMO is a state of its box. The dipole is the whole cell's, and is positive where its positive end is on top.", "in_order": [{"state": "the surface before the step", "is": "a minimum", "lengths_Å": {"P4–H71": 1.41}, "stiff_vibrations_per_cm": [2398], "bonded_neighbours_Å": {"P4": "H71 1.41, P5 2.23, Ga12 2.43, In14 2.59", "H71": "P4 1.41"}, "loewdin_charges_e": {"P4": 0.12, "H71": 0.06, "mean of all atoms": 0.03}, "gap_eV": {"r²SCAN+rVV10": 1.76, "HSE06-D3(BJ)": 2.25}, "band_edges_from_the_vacuum_eV": {"r²SCAN+rVV10": {"highest_filled": -5.1, "lowest_empty": -3.34}, "HSE06-D3(BJ)": {"highest_filled": -5.35, "lowest_empty": -3.1}}, "dipole_e_Å": -0.21}, {"state": "the arriving gas", "is": "a molecule of InCH₃", "stiff_vibrations_per_cm": [1431, 1431, 2997, 3074, 3075], "bonded_neighbours_Å": {"In73": "C74 2.23"}, "loewdin_charges_e": {"In73": 0.42, "mean of all atoms": 0.03}, "homo_lumo_gap_eV": {"r²SCAN+rVV10": 2.76, "HSE06-D3(BJ)": 3.22}}, {"state": "the adsorbed complex", "is": "a minimum off the path, the lowest that was found with the gas whole, which may lie at another site", "energy_eV": -0.89, "lengths_Å": {"In73–P5": 2.79, "In73–Ga13": 3.5}, "stiff_vibrations_per_cm": [1438, 1441, 2407, 3015, 3095, 3111], "bonded_neighbours_Å": {"P5": "P4 2.26, Ga13 2.39, Ga16 2.39, In73 2.79", "Ga13": "P19 2.35, P5 2.39, P21 2.40, P3 2.43", "In73": "C74 2.22, P5 2.79"}, "loewdin_charges_e": {"P5": -0.09, "Ga13": 0.09, "In73": 0.31, "mean of all atoms": 0.03}, "gap_eV": {"r²SCAN+rVV10": 1.46, "HSE06-D3(BJ)": 1.88}, "dipole_e_Å": -0.21, "other_bonds_since_the_reactants": "P5–In73 formed"}, {"state": "the path's start", "is": "a minimum", "energy_eV": -0.84, "lengths_Å": {"In73–P4": 4.16, "In73–H71": 3.82, "P4–H71": 1.41}, "other_bonds_since_the_reactants": "P5–In73 formed"}, {"state": "the saddle", "is": "a saddle", "energy_eV": -0.16, "lengths_Å": {"In73–P4": 3.34, "In73–H71": 1.88, "P4–H71": 1.8}, "angles_deg": {"H71–P4–In73": 25, "P4–H71–In73": 130}, "imaginary_wavenumber_per_cm": 336, "stiff_vibrations_per_cm": [1444, 1446, 3025, 3121, 3128], "bonded_neighbours_Å": {"P4": "H71 1.80, P5 2.25, Ga12 2.40, In14 2.54", "H71": "P4 1.80, In73 1.88", "In73": "H71 1.88, C74 2.18, P6 2.98, P5 3.05"}, "loewdin_charges_e": {"P4": -0.07, "H71": -0.01, "In73": 0.54, "mean of all atoms": 0.03}, "gap_eV": {"r²SCAN+rVV10": 1.39, "HSE06-D3(BJ)": 1.81}, "dipole_e_Å": 0.05, "other_bonds_since_the_reactants": "P5–In73 and P6–In73 formed"}, {"state": "intermediate 1", "is": "a minimum", "energy_eV": -0.85, "lengths_Å": {"In73–P4": 3.75, "In73–H71": 1.72, "P4–H71": 4.12}, "other_bonds_since_the_reactants": "P5–In73 formed"}, {"state": "the path's end", "is": "a minimum", "energy_eV": -1.31, "lengths_Å": {"In73–P4": 2.62, "In73–H71": 1.71, "P4–H71": 3.59}, "stiff_vibrations_per_cm": [1446, 1449, 1811, 3050, 3139, 3144], "bonded_neighbours_Å": {"P4": "P5 2.27, Ga12 2.41, In14 2.56, In73 2.62", "H71": "In73 1.71", "In73": "H71 1.71, C74 2.15, P4 2.62, P5 2.66"}, "loewdin_charges_e": {"P4": -0.12, "H71": -0.13, "In73": 0.57, "mean of all atoms": 0.03}, "gap_eV": {"r²SCAN+rVV10": 1.75, "HSE06-D3(BJ)": 2.25}, "dipole_e_Å": -0.1, "other_bonds_since_the_reactants": "P5–In73 formed"}]}, "structures": {"about": "Positions in Å of the reacting groups and the atoms that hold them, with the vacuum along +z. The slab is periodic in its plane, so two bonded atoms may be printed a cell apart. The minima and saddles are r²SCAN+rVV10's.", "the path's start": "P4 6.33 4.93 15.06; P5 4.82 6.56 15.18; P6 9.23 7.85 15.64; Ga12 5.45 2.97 13.93; In14 8.48 5.97 14.07; H71 6.50 4.61 16.43; In73 5.23 8.02 17.62; C74 3.90 9.62 16.60; H75 4.59 10.29 16.07; H76 3.20 9.16 15.91; H77 3.37 10.20 17.36", "the saddle": "P4 6.37 4.82 15.29; P5 4.94 6.55 15.29; P6 9.10 7.87 15.60; Ga12 5.51 3.02 13.96; In14 8.33 5.88 14.07; H71 6.93 5.49 16.87; In73 6.90 7.25 17.51; C74 6.60 9.12 18.61; H75 7.52 9.70 18.61; H76 5.80 9.69 18.14; H77 6.31 8.88 19.63", "the path's end": "P4 6.36 4.87 15.22; P5 4.84 6.55 15.11; P6 9.24 7.84 15.62; Ga12 5.49 3.01 13.97; In14 8.41 5.93 14.11; H71 4.15 4.63 18.04; In73 5.43 5.65 17.54; C74 6.76 7.02 18.54; H75 7.78 6.65 18.47; H76 6.70 7.99 18.05; H77 6.47 7.13 19.58"}, "run_times": ["relaxations with the learned potential PET-MAD and D3(BJ) (72 atoms): 20 s on 8 vCPUs (AMD EPYC).", "search for the step's paths with the learned potential PET-MAD and D3(BJ) (77 atoms): 1,757 s on 16 vCPUs (AMD EPYC).", "r²SCAN+rVV10 relaxation in our DFT code, with the learned potential PET-MAD choosing the steps, 5 runs (72 to 77 atoms): 34 to 406 s each on 16 vCPUs (AMD EPYC, AMD EPYC 9755, Intel Xeon 6975P-C).", "r²SCAN+rVV10 single point in our DFT code, with a search for lower electronic states, 9 runs (72 to 77 atoms): 65 to 201 s each on 16 vCPUs (AMD EPYC, Intel Xeon, Intel Xeon 6975P-C).", "r²SCAN+rVV10 relaxation of a molecule in our DFT code, with the learned potential PET-MAD choosing the steps (5 atoms): 15 s on 8 vCPUs (AMD EPYC).", "r²SCAN+rVV10 single point of a molecule in our DFT code, with a search for lower electronic states (5 atoms): 22 s on 8 vCPUs (AMD EPYC).", "r²SCAN+rVV10 search for saddles and their ends in our DFT code, with the learned potential PET-MAD choosing the steps (77 atoms): 1,971 s on 16 vCPUs (AMD EPYC 9755).", "rev-vdW-DF2 single point in our DFT code, with a search for lower electronic states, 2 runs (72 to 77 atoms): 47 to 78 s each on 16 vCPUs (AMD EPYC, Intel Xeon 6975P-C).", "RPBE single point in our DFT code, with a search for lower electronic states, 2 runs (72 to 77 atoms): 37 to 105 s each on 16 vCPUs (AMD EPYC, AMD EPYC 9755).", "HSE06-D3(BJ) single point in our DFT code, with a search for lower electronic states (77 atoms): 19 s on one H100.", "ωB97M-V single point in our DFT code, with a search for lower electronic states (77 atoms): 46 s on one H100.", "rev-vdW-DF2 single point of a molecule in our DFT code, with a search for lower electronic states (5 atoms): 11 s on 8 vCPUs (AMD EPYC).", "RPBE single point of a molecule in our DFT code, with a search for lower electronic states (5 atoms): 6 s on 8 vCPUs (AMD EPYC).", "HSE06-D3(BJ) single point of a molecule in our DFT code, with a search for lower electronic states (5 atoms): 13 s on 8 vCPUs (AMD EPYC).", "ωB97M-V single point of a molecule in our DFT code, with a search for lower electronic states (5 atoms): 35 s on 8 vCPUs (AMD EPYC).", "HSE06-D3(BJ) single point in our DFT code, with a search for lower electronic states (72 atoms): 24 s on one H200.", "ωB97M-V single point in our DFT code, with a search for lower electronic states (72 atoms): 42 s on one H200.", "rev-vdW-DF2 single points on 3 structures in our DFT code, with a search for lower electronic states (77 atoms): 284 s on 16 vCPUs (Intel Xeon).", "RPBE single points on 3 structures in our DFT code, with a search for lower electronic states (77 atoms): 458 s on 16 vCPUs (Intel Xeon).", "HSE06-D3(BJ) single points on 3 structures in our DFT code, with a search for lower electronic states (77 atoms): 1,338 s on 16 vCPUs (AMD EPYC).", "ωB97M-V single points on 3 structures in our DFT code, with a search for lower electronic states (77 atoms): 15,530 s on 16 vCPUs (Intel Xeon).", "r²SCAN+rVV10 force constants by finite differences in our DFT code, 4 runs (72 to 77 atoms): 246 to 847 s each on 16 vCPUs (AMD EPYC).", "r²SCAN+rVV10 force constants by finite differences in our DFT code (5 atoms): 117 s on 8 vCPUs (AMD EPYC 9755)."]}